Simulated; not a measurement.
{"formula": "AgRh5S8", "space_group": "F-43m", "property": "band gap", "method": {"name": "HSE06, without phonons or spin–orbit coupling", "program": "dft", "known_error": "In our tests HSE06 and r²SCAN disagreed on which magnets are half-metals, as on Co₂MnSi and Co₂FeSi, and we have no test of one spin's gap against measurement."}, "notes": ["HSE06 exaggerates a metal's splitting of the spins, and can make a half-metal of one that really has no such gap, or no moments.", "The calculation keeps the crystal's symmetry, so it could miss a gap that needs orbitals or charges to order, or atoms to pair.", "Spin–orbit coupling, which is left out, can open a gap in a partly filled 4d or 5d shell.", "The remaining notes are on the crystal's structure and ground state.", "r²SCAN can give a metal moments that are too large, or that the real one lacks, and can choose the wrong order."], "caution": "The crystal's structure or ground state is in some doubt; see the notes after the results.", "structure": {"cell": {"a": 9.978}, "sites": [["Ag", "4a", 0, 0, 0], ["Rh", "4c", 0.25, 0.25, 0.25], ["Rh", "16e", 0.626, 0.626, 0.626], ["S", "16e", 0.385, 0.385, 0.385], ["S", "16e", 0.8595, 0.8595, 0.8595]], "relaxed_in": "r²SCAN", "starting_structure": "a calculated one from the Alexandria database"}, "values": {"band_gap_eV": 0.0, "gap_of_one_spin_eV": 1.01}, "ground_state": {"method": "r²SCAN", "program": "dft", "energy_above_hull_meV_per_atom": 67, "band_gap_eV": 0.0, "magnetic_order": "ferromagnetic"}, "notes_on_the_results": {"notes": ["It is a half-metal in HSE06: the minority spin has a gap of 1.01 eV, with the Fermi level about 0.3 eV above the gap's lower edge.", "In r²SCAN it is a half-metal too.", "The remaining notes are on the crystal's structure and ground state.", "The Rh ions lie on a symmetry axis and, by a rough count from the net moment, may have their d level partly filled. Uniform strains that split it led to no clearly lower state, but no run started from a Jahn–Teller distortion that alternates from ion to ion. So r²SCAN could have missed a gap that needs such a distortion, or an order of the orbitals or charges.", "The ground state leaves out spin–orbit coupling, which is strong on Rh, and can change or remove the moments, and with them the order and any gap."]}, "run_times": {"this_property": ["HSE06 single point with band energies, 2 runs (14 atoms, 4×4×4 k-mesh, bands at 2 k-points, spin-polarised): 59 to 62 s each on 16 vCPUs (AMD EPYC).", "PBEsol+U single point, 4 runs (14 atoms, 2×2×2 k-mesh, spin-polarised): 6 to 8 s each on 4 vCPUs (AMD EPYC), summing to 27 s.", "PBEsol+U search for the lowest filling of the orbitals (14 atoms, 2×2×2 k-mesh, spin-polarised, light settings): 6 s on 4 vCPUs (AMD EPYC).", "Together these used 34 vCPU-minutes."]}}